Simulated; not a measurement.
{"formula": "Mn2Au8Zn", "space_group": "C2/m", "property": "plasma frequency and Fermi velocity", "method": {"name": "r²SCAN", "program": "The DFT code and BoltzTraP2 26.3.1", "known_error": "In our tests on 28 metals, its plasma frequencies missed the measured ones by 13% in the median and were mostly too high, most of all in the magnets Fe and FeSn, at 1.7 and 2.6 times the measured."}, "notes": ["BoltzTraP2 interpolated the bands from 2577 irreducible k-points. The sums over the Fermi surface are at 300 K, without spin–orbit coupling. The plasma frequency is Drude's, unscreened. All electrons are taken to have one mean free path λ, which isn't calculated. Correlations that make electrons heavier are left out.", "These are the figures of the magnetic order that is given, and can change much with that order.", "The remaining notes are on the crystal's structure and ground state.", "r²SCAN can give a metal moments that are too large, or that the real one lacks, and can choose the wrong order."], "values": {"plasma_frequency_eV": 4.85, "rms_fermi_velocity_1e5_m_per_s": 7.66, "resistivity_times_mean_free_path_1e-16_ohm_m2": 16.9, "lowest_plasma_frequency_eV": 4.24, "highest_plasma_frequency_eV": 5.13, "resistivity_times_mean_free_path_along_best_axis_1e-16_ohm_m2": 15.1, "resistivity_times_mean_free_path_along_worst_axis_1e-16_ohm_m2": 21.6}, "structure": {"cell": {"a": 14.489, "b": 4.117, "c": 6.529, "beta": 108.09}, "sites": [["Mn", "4i", 0.2769, 0, 0.3575], ["Au", "4i", 0.0982, 0, 0.4439], ["Au", "4i", 0.179, 0, 0.9093], ["Au", "4i", 0.3593, 0, 0.8124], ["Au", "4i", 0.456, 0, 0.2722], ["Zn", "2a", 0, 0, 0]], "relaxed_in": "r²SCAN", "starting_structure": "a calculated one from the Alexandria database"}, "ground_state": {"method": "r²SCAN", "program": "dft", "energy_above_hull_meV_per_atom": 26, "magnetic_order": "antiferromagnetic"}, "notes_on_the_results": {"notes": ["The plasma frequency is 5.13 eV along b, 5.12 at 22° from [10−1] and 4.24 at 21° from [101], with a root mean square of 4.85. On their own k-mesh, these sums have 0.26 states per eV and atom at the Fermi level.", "The resistivity times λ is 15.1 × 10⁻¹⁶ Ω m² at 21° from [10−1], 15.5 along b and 21.6 at 22° from [101], with a harmonic mean of 16.9."]}, "run_times": {"this_property": ["r²SCAN single point with band energies, 13 runs (11 atoms, 512 k-points, spin-polarised): from 57 s (bands at 429 k-points) to 1.8 min (bands at 430 k-points) on 16 vCPUs, summing to 17 min.", "BoltzTraP2, band interpolation and Boltzmann transport, 4 runs (11 atoms, 10 bands): from 17 s (896 irreducible k-points) to 39 s (2,577 irreducible k-points) on 4 vCPUs (Intel Xeon), summing to 95 s.", "Together these used 4.7 vCPU-hours."]}}